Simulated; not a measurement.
{"formula": "Sr3Ga3Ge2NbO14", "space_group": "P321", "property": "surface energy and band edges", "of": {"face": "(1 0 -1 1)", "terminations": ["O, with Ga at 0.09 Å beneath it as cut", "O, with Sr at 0.11 Å beneath it as cut"]}, "method": {"name": "r²SCAN on a slab", "program": "dft"}, "notes": ["The cut parts a slightly buckled plane of atoms, and a face that ends in the whole plane can have very different values.", "The cut breaks 10.7 Sr–O (2.57 to 2.92 Å), 4.0 Ga–O (1.83 Å) and 1.3 Ge–O (1.77 Å) bonds per nm², for the two new faces together.", "The slab's two sides differ, so its energy and stress are their means, and any pair of numbers is in the order of the terminations.", "The slab is bare and stoichiometric. A learned potential (PET-OMat) chose its cut.", "The remaining notes are on the crystal's structure and ground state.", "In a wide-gap oxide of Ti, V, Nb, Ta, Mo or W, the gap in r²SCAN is typically 0 to 15% below the measured edge of absorption, by our tests."], "caution": "Some of these results are doubtful; see the notes after them.", "structure": {"cell": {"a": 8.39, "c": 5.12}, "sites": [["Sr", "3e", 0.4247, 0, 0], ["Ga", "3f", 0.7519, 0, 0.5], ["Ge", "2d", "1/3", "2/3", 0.4686], ["Nb", "1a", 0, 0, 0], ["O", "2d", "1/3", "2/3", 0.8034], ["O", "6g", 0.0897, 0.2183, 0.7666], ["O", "6g", 0.1587, 0.6951, 0.3201]], "relaxed_in": "r²SCAN", "starting_structure": "a calculated one from the Materials Cloud three-dimensional crystals database, as copied in the data set Massive Atomic Diversity", "slab": {"atoms": 115, "thickness_A": 20.9, "surface_cell": {"a": 8.39, "b": 9.83, "gamma": 64.7}}}, "values": {"mean_surface_energy_J_per_m2": null, "ionisation_energy_eV": null, "electron_affinity_eV": null}, "ground_state": {"method": "r²SCAN", "program": "dft", "energy_above_hull_meV_per_atom": 0, "magnetic_order": "none"}, "notes_on_the_results": {"notes": ["As cut, the slab has an electric field inside, from a polar cut or from charge that passes between its sides, and it wasn't relaxed. Another termination of this face needn't have one. Such a field tilts a slab's levels, and makes its energy depend on its thickness. So its figures are unreliable, and none is given as a value."], "on_the_method": {"known_error": "None applies, since it gives no value."}}, "run_times": {"this_property": ["The learned potential PET-OMat, first guess at the structure, which DFT may not use (23 atoms): 13 s on 4 vCPUs (AMD EPYC).", "The learned potential PET-OMat, screening and relaxations of candidate slabs, 4 runs (at most 128 atoms): from 1.7 min (1 face) to 13 min (12 faces) on 16 vCPUs (AMD EPYC), summing to 20 min.", "r²SCAN relaxation in a fixed cell, 5 runs (cell with vacuum): from 33 s (46 atoms, 8 k-points, 7 steps) to 4.6 min (115 atoms, 24 k-points, 6 steps) on 16 vCPUs (AMD EPYC), summing to 9.0 min.", "r²SCAN single point, 16 runs: from 13 s (46 atoms, 12 k-points, cell with vacuum) to 9.3 min (138 atoms, 36 k-points, cell with vacuum) on 16 vCPUs (AMD EPYC), summing to 49 min.", "r²SCAN single point, 5 runs: from 19 s (23 atoms, 48 k-points) to 39 s (23 atoms, 72 k-points) on 4 vCPUs (AMD EPYC), summing to 2.7 min.", "r²SCAN single point with band energies (69 atoms, 12 k-points, bands at 22 k-points, cell with vacuum): 74 s on 16 vCPUs (AMD EPYC).", "r²SCAN single point with band energies (23 atoms, 36 k-points, bands at 1 k-point): 15 s on 4 vCPUs (AMD EPYC).", "HSE06 single point with band energies (23 atoms, 36 k-points, bands at 5 k-points): 64 s on 16 vCPUs (AMD EPYC).", "HSE06 single point, 2 runs (cell with vacuum): 72 s (46 atoms, 6 k-points) and 5.3 min (69 atoms, 8 k-points) on 16 vCPUs (AMD EPYC).", "Together these used 23 vCPU-hours.", "These runs were for 5 cuts of its faces together."]}}